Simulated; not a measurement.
{"formula": "TlSrInCl6", "space_group": "P-31c", "property": "refractive index and optical absorption", "method": {"name": "r²SCAN+rVV10 by independent particles, moved to HSE06's gap, without excitons, local fields, phonons or spin–orbit coupling", "program": "dft", "known_error": "In our tests on 54 crystals with direct gaps over 1.2 eV, it missed the refractive index measured below the gap by 3% on average, while Abbe numbers were about a quarter too high, and absorption near the edge was often only half the measured."}, "notes": ["If p, d or f levels of Tl form a band edge, spin–orbit coupling mixes them, which can brighten a weak or forbidden transition, though not one that parity forbids.", "The onsets rest on HSE06's gap, which is too narrow in such halides, and leave out excitons, which lower a real edge and so take back part of that error. In our tests on five, that gap lay from 1.5 eV under the measured edge of absorption to 0.3 above it.", "In our tests on five halides of Tl or Pb, HSE06's gap with the coupling was 0.4 to 1.0 eV narrower than the measured one.", "The remaining notes are on the crystal's structure and ground state.", "Without spin–orbit coupling, the gap in r²SCAN+rVV10 of a halide of Tl or Pb is typically about 10% too narrow."], "caution": "Some of these results are doubtful; see the notes after them.", "structure": {"cell": {"a": 7.173, "c": 12.66}, "sites": [["Tl", "2b", 0, 0, 0], ["Sr", "2c", "1/3", "2/3", 0.25], ["In", "2d", "2/3", "1/3", 0.25], ["Cl", "12i", 0.0379, 0.3884, 0.6335]], "relaxed_in": "r²SCAN+rVV10", "starting_structure": "a calculated one from the Alexandria database"}, "values": {"refractive_index_at_long_wavelengths": 1.77, "electronic_permittivity": 3.13, "refractive_index_at_589_nm": 1.81, "refractive_index_at_589_nm_by_polarisation": {"across c": 1.81, "along c": 1.79}, "birefringence_at_long_wavelengths": 0.02, "birefringence_at_589_nm": 0.021, "abbe_number": 29, "onset_of_direct_absorption_at_1_per_μm_eV": 4.37, "onset_above_band_gap_eV": 0.13, "onset_of_direct_absorption_at_10_per_μm_eV": 4.5, "direct_absorption_at_589_nm_per_μm": 0, "efficiency_of_an_ideal_solar_cell_0.5_μm_thick_by_direct_absorption_percent": 0.0}, "ground_state": {"method": "r²SCAN+rVV10", "program": "dft", "energy_above_hull_meV_per_atom": 53, "magnetic_order": "none"}, "notes_on_the_results": {"notes": ["Every transition is moved up by 0.66 eV, which makes the least direct gap 4.31 eV, as in HSE06. The band gap in HSE06 is 4.24 eV, and without phonons nothing is absorbed between the two.", "The transition across r²SCAN+rVV10's least direct gap, at Γ, is weak: its Kane energy 2|p|²/m is 0.82 eV, as a mean over polarisations (0.00 across c and 2.5 along c). The first transition at that point whose mean Kane energy is 1 eV or more lies 1.31 eV higher.", "The polarisations' onsets lie close together: their spread, from where one reaches 1 per μm to where all do, is 0.07 eV.", "Up to 11 eV, the mean ε₂, smoothed by 0.1 eV, has 5 peaks, of which the lowest in energy and the most prominent are 1.1 at 4.6 eV, 3.1 at 6.5 eV, 7.0 at 7.6 eV and 3.9 at 10.3 eV.", "Spin–orbit coupling, which is left out, narrows the least direct gap by 0.06 eV, and may move the onsets by as much."]}, "run_times": {"this_property": ["HSE06 single point with band energies (18 atoms, 12 k-points, bands at 4 k-points): 47 s on 16 vCPUs (Intel Xeon).", "r²SCAN+rVV10 single point with independent-particle optics (18 atoms, 48 k-points, 186 bands, k·p interpolation between the k-points): 2.5 min on 4 vCPUs (Intel Xeon).", "r²SCAN+rVV10 single point with independent-particle optics (18 atoms, 48 k-points, 1 k-point for the optics, 57 empty bands): 63 s on 4 vCPUs (Intel Xeon).", "Together these used 27 vCPU-minutes."]}}